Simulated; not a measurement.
{"formula": "Sr3Sc2MoO9", "space_group": "C2/m", "property": "band gap under pressure", "method": {"name": "r²SCAN, from cells of slightly less and more volume with the shape and atoms relaxed, at 0 K", "program": "dft", "known_error": "In our tests of r²SCAN on nine mostly stiff crystals without moments, the gap's dE/d ln V was on average 1.0 eV from the measured one and its dE/dP 7 meV per GPa, though a soft crystal's error per GPa can be many times that."}, "notes": ["The remaining notes are on the crystal's structure and ground state.", "The gap in r²SCAN is typically 20 to 30% too narrow, by our tests."], "caution": "Some of these results are doubtful; see the notes after them.", "values": {"gap_slope_with_pressure_meV_per_GPa": -1.0, "gap_slope_with_log_volume_eV": 0.15, "least_direct_gap_slope_with_log_volume_eV": -0.04, "hydrostatic_bulk_modulus_GPa": 148}, "structure": {"cell": {"a": 17.886, "b": 8.141, "c": 5.652, "beta": 108.36}, "sites": [["Sr", "4g", 0, 0.2378, 0], ["Sr", "8j", 0.1607, 0.243, 0.6675], ["Sc", "2c", 0, 0, 0.5], ["Sc", "2d", 0, 0.5, 0.5], ["Sc", "4i", 0.1664, 0, 0.1705], ["Mo", "4i", 0.3331, 0, 0.829], ["O", "4h", 0, 0.2542, 0.5], ["O", "4i", 0.0721, 0, 0.8703], ["O", "4i", 0.1033, 0, 0.4004], ["O", "4i", 0.2409, 0, 0.9312], ["O", "4i", 0.2743, 0, 0.484], ["O", "4i", 0.3978, 0, 0.1746], ["O", "4i", 0.4278, 0, 0.7395], ["O", "8j", 0.1705, 0.2631, 0.1709]], "relaxed_in": "r²SCAN", "starting_structure": "a guess, made by putting other elements into another crystal's structure, and relaxing or resizing it with learned potentials"}, "ground_state": {"method": "r²SCAN", "program": "dft", "energy_above_hull_meV_per_atom": 0, "band_gap_eV": 2.23, "magnetic_order": "none"}, "notes_on_the_results": {"notes": ["With 2% less and more volume (steps of 0.02 in ln V), and the shape and atoms relaxed, the pressure changes by +3.09 and −2.83 GPa, which is a bulk modulus of 148 GPa. Each 1% of volume changes a by 0.38%, b by 0.25% and c by 0.37%, and the angles too.", "The r²SCAN gap changes by −4 meV when squeezed and by +2 meV when stretched, so dE/d ln V is 0.15 eV and dE/dP is −1.0 meV per GPa.", "The least direct gap changes by +4 meV when squeezed and by +2 meV when stretched, so its dE/d ln V is −0.04 eV and its dE/dP is 0.3 meV per GPa. The two sides differ, so that slope is rough.", "Its elastic constants didn't settle whether the structure is mechanically stable, and these results are for it with its symmetry kept.", "A slope of under 1 eV in the volume is within the method's error, so even its sign is unsure."]}, "run_times": {"this_property": ["r²SCAN relaxation in a fixed cell, 7 runs (30 atoms, 120 k-points): from 35 s (5 steps) to 88 s (6 steps) on 16 vCPUs (Intel Xeon), summing to 6.6 min.", "r²SCAN single point with band energies, 3 runs (30 atoms, 24 k-points, bands at 32 k-points): 12 to 20 s each on 16 vCPUs (Intel Xeon), summing to 51 s.", "Together these used 2.0 vCPU-hours."]}}